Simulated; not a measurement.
{"what": "Modifying a surface, as before an etch: added HCl, on a rearranged form of amorphous Ta₂O₅ with OH", "coverage": "6 HCl molecules in the cell, which is 4.7 per nm²", "series": "The coverage changes, through 1, 2, 4, 6 and 8 in the cell.", "method": "Plane-wave PAW DFT in our DFT code, with a smooth cutoff centred on 570 eV, a Γ-centred 2×2 mesh, a dipole correction, and Gaussian smearing of 0.02 eV, extrapolated to zero. Slabs and gases were relaxed in r²SCAN+rVV10. RPBE, rev-vdW-DF2 and HSE06 are single points on the r²SCAN+rVV10 structures and lattice, and of those only rev-vdW-DF2 has dispersion. The cell keeps the untreated lattice, so a modified layer can be strained. Energies have no zero-point, thermal or spin–orbit terms, and none is a barrier. Each slab's energy had a search for lower electronic states, spin-polarised ones included (a lighter one in HSE06). Each gas is the lowest of a few shapes, in each functional's own lowest spin, which needn't be the measured ground state.", "starting_surface": "Ta₂₄H₁₂O₆₆, over 127.0 Å². The slab was cut from a glass that the learned potential PET-MAD-S 1.6 quenched from the melt, and that r²SCAN+rVV10 relaxed to zero stress. Its lower part is held, and carries three split water molecules. That potential placed the water, and annealed the slab, and r²SCAN+rVV10 then chose among several forms. This is one patch of 1.3 nm² of one glass, whose sites differ from each other and from other patches'. All that, and any count in its name, describes the surface as it was first made. A further search with nothing added, on learned potentials and then in DFT, found a rearranged form, which is the start here. Its energy against the first, in eV a cell, is -1.00 in r²SCAN+rVV10, -0.46 in RPBE and -0.94 in rev-vdW-DF2. Back bonds broken: 5 Ta–O. New ones: 2 Ta–O. It has 2 fewer OH and 1 more H₂O. Some H has gone into the slab, down to 3.2 Å under the first form's top cation. Atoms other than H, N, O, S and halogens that lie over 1.2 Å from the first places that they best match: 1 Ta (up to 2.4 Å). A real surface needn't have this form.", "search": "Basin hopping with short anneals, on the learned potentials PET-MAD-XS and PET-MAD-S (1.6), which have no spin, tried 9,029 structures, with the added atoms on the surface, in its bonds and beneath it. From the lowest, 200 more were tried on another learned potential. The lowest from a search that began on the surface as it was first made was a start and a candidate too. The lowest structures at a neighbouring coverage (after a further search) and with other added elements were also tried here, first on a learned potential. The surface's own atoms could move, but none was added or lost. A structure didn't count if a molecule had come off (but for a hydride that hydrogen bonds hold), if two like added atoms had bonded, if one lay among the held atoms, or if it stood over 6 Å above the starting top. DFT calculated 25 of them and relaxed 18, with PET-MAD-S choosing the optimiser's steps. The lowest in this cell needn't be the real surface's form, nor one that it can reach.", "known_errors": "This surface's values haven't been checked against measurements. On elemental metals, r²SCAN+rVV10 overbound 14 measured adatoms by a mean 12% of their bonds (0.41 eV), and RPBE erred by 5%. Against nine measured enthalpies of reactions among main-group gases, the bare electronic energies were off by a mean 2% (0.16 eV) in r²SCAN+rVV10, 8% in RPBE, 5% in rev-vdW-DF2 and 2% in HSE06. Against four of tungsten's fluorides, which also lack spin–orbit coupling, r²SCAN+rVV10 overbound by a mean 7% (0.9 eV). Removal energies haven't been checked against measurements, and aren't etch rates. They can jump by several eV between coverages, with how well the hole heals. Of about 1,600 whose remaining atoms another calculation also reached, a fifth were over 10% lower with the rest in its lowest known form. RPBE's removal energies can be far below the others'. In one test each on Si, TiN and HfO₂, relaxing the slabs in RPBE at its own volume raised them by 1, 5 and 19% (up to 0.65 eV), which closed under a fifth of that difference. A second search, twice as hard and from another seed, ended over 0.05 eV a cell above or below the first in 3 of 78 plain overlayers, and in 33 of 76 rebuilt layers. Those 33 differed by a median 3% of the mean reaction energy (0.04 eV), and four by over 10%. On the same structures and one k-point, VASP differed from our DFT code by a mean 0.7% in both 173 reaction energies (0.01 eV) and 100 removal energies (0.03 eV). Lower structures can still have been missed. A rebuilt layer's shift of levels depends on the structure that its search ended in, which all the methods share. In 76 such layers a second search moved it by a mean 22% (0.24 eV) in r²SCAN+rVV10, and by up to 2 eV, with a change of sign. It moved 78 plain overlayers' shifts by a mean 4%, and seven of those by 0.05 to 0.5 eV.", "lowest_structure_in_r²SCAN+rVV10": "Back bonds broken in the cell: 4. Added atoms that lie beneath a neighbour, other than H on N, O or a halogen: 0. Atoms other than H, N, O, S and halogens that lie over 1.2 Å from the starting places that they best match: 1 Ta (up to 2.4 Å; 1 lifted by over 1.5 Å, and at most 1.7). Still whole: 0 of the 6 HCl. New bonds among the surface's own atoms: 2 Ta–O. These changes count from the rearranged start. Of the back bonds of the surface as it was first made it breaks fewer (2), so some may only undo that rearrangement. New bonds to the starting surface's terminal groups aren't counted, though those can take part. Formed, and still on the surface: 4 H₂O (2 bonded to an atom of the surface).", "reaction_energies_eV (negative is downhill)": [{"reaction": "HCl(g) → HCl(surface, split or whole)", "mean_from_the_starting_surface": {"r²SCAN+rVV10": -0.96, "RPBE": -0.4, "rev-vdW-DF2": -0.84, "HSE06": -0.72}, "methods_on_its_sign": "they agree", "mean_from_4_to_6_in_the_cell": {"r²SCAN+rVV10": -0.74, "RPBE": 0.13, "rev-vdW-DF2": -0.58, "HSE06": -0.31}}], "taking_off_an_atom": {"about": "The energy to take one atom of the surface into the gas, alone or with ligands from within 5 Å. PET-MAD-S ranked up to 12 unlike atoms that have enough within that reach, mostly with only their own and the nearest others, and DFT relaxed what the easiest of those left behind. That had no further search, so each value is an upper bound on its reaction's energy in this cell. A lone atom was taken from a modified site. Bonds and moves are net changes, since a like atom can drop into the hole. Only these products were tried.", "from_this_surface": [{"leaves_as": "TaCl₅(g)", "its_unpaired_electrons_in_r²SCAN+rVV10": 0, "energy_eV": {"r²SCAN+rVV10": 6.21, "RPBE": 3.18, "rev-vdW-DF2": 5.49, "HSE06": 4.8}, "methods_on_the_sign": "they agree", "bonds_cut": {"Ta–O": 4, "Ta–Cl": 4}, "net_bonds_gained_by_the_rest": {"Ta–O": 1}, "its_ligands": "It had 2 of its 5 ligands, and took 3 from other atoms.", "atoms_tried": 1, "largest_move_of_the_rest_Å": 2.33}, {"leaves_as": "H₂O(g)", "its_unpaired_electrons_in_r²SCAN+rVV10": 0, "energy_eV": {"r²SCAN+rVV10": 0.83, "RPBE": 0.31, "rev-vdW-DF2": 0.76, "HSE06": 0.63}, "methods_on_the_sign": "they agree", "its_ligands": "It had 2 of its 2 ligands already.", "atoms_tried": 12, "largest_move_of_the_rest_Å": 0.4}]}, "the_modified_layer": {"about": "All in r²SCAN+rVV10, as means over each group. For the surface's own atoms, two numbers are the values before and after the modification. Bonds are judged by distance. A back bond joins two of the starting surface's atoms, other than H and terminal groups, and counts as broken once it's 25% longer or another atom has gone into it. ICOHP (more negative for a stronger covalent bond, and not a bond energy) and the bond order ICOBI come from our DFT code's own, still provisional projection, and compare only between bonds of the same elements. Bader's charges are left out where their basins are in doubt. Löwdin's depend on the projection, and show only trends.", "added_atoms": [{"atoms": "5 Cl, bonded to 1 Ta", "height_over_those_Å": 1.98, "Bader_charge_e": -0.63, "Löwdin_charge_e": -0.37, "Cl–Ta": {"length_Å": 2.408, "range_Å": [2.32, 2.45], "ICOHP_eV": -4.53, "ICOBI": 0.73}}, {"atoms": "1 Cl, bonded to 2 Ta", "height_over_those_Å": 1.47, "Bader_charge_e": -0.65, "Löwdin_charge_e": -0.35, "Cl–Ta": {"length_Å": 2.587, "ICOHP_eV": -2.84, "ICOBI": 0.41}}, {"atoms": "6 H, bonded to 1 O", "height_over_those_Å": 0.38, "Bader_charge_e": 0.63, "Löwdin_charge_e": 0.41, "H–O": {"length_Å": 0.978, "ICOHP_eV": -9.11, "ICOBI": 0.74}}], "lowest_and_highest_added_atom_over_the_starting_top_Å": [-4.3, -0.14], "mean_distance_to_the_nearest_like_added_atom_Å": {"H": 2.5, "Cl": 3.66}, "the_surface's_atoms": [{"atoms": "3 O, bonded to 1 H of the added atoms", "rise_Å": -0.04, "Bader_charge_e": [-1.19, -1.25], "change_of_Löwdin_charge_e": -0.03, "back_bonds_an_atom": {"before": 1.3, "kept": 1.3}, "kept_back_bonds": {"to": "Ta", "length_Å": [1.925, 2.107], "ICOHP_eV": [-7.11, -4.27], "ICOBI": [0.902, 0.502]}}, {"atoms": "1 lifted O, bonded to 1 H of the added atoms", "rise_Å": 2.64, "Bader_charge_e": [-1.22, -1.27], "change_of_Löwdin_charge_e": 0.03}, {"atoms": "1 lifted O, bonded to 2 H of the added atoms", "rise_Å": 1.82, "Bader_charge_e": [-1.19, -1.21], "change_of_Löwdin_charge_e": 0.02, "back_bonds_an_atom": {"before": 2.0, "kept": 1.0, "broken": 1.0}, "kept_back_bonds": {"to": "Ta", "length_Å": [1.881, 2.318], "ICOHP_eV": [-7.98, -2.62], "ICOBI": [1.04, 0.318]}}, {"atoms": "3 Ta, bonded to 1 Cl of the added atoms", "rise_Å": 0.07, "Bader_charge_e": [3.03, 2.99], "change_of_Löwdin_charge_e": -0.06, "back_bonds_an_atom": {"before": 5.0, "kept": 4.3, "broken": 0.7}, "kept_back_bonds": {"to": "O", "length_Å": [1.938, 1.941], "ICOHP_eV": [-6.81, -6.73], "ICOBI": [0.847, 0.845]}}, {"atoms": "1 Ta, bonded to 2 Cl of the added atoms", "rise_Å": -0.38, "Bader_charge_e": [3.09, 2.94], "change_of_Löwdin_charge_e": -0.19, "back_bonds_an_atom": {"before": 4.0, "kept": 4.0}, "kept_back_bonds": {"to": "O", "length_Å": [1.994, 1.96], "ICOHP_eV": [-5.85, -6.45], "ICOBI": [0.702, 0.828]}}, {"atoms": "1 lifted Ta, bonded to 2 Cl of the added atoms", "rise_Å": 1.68, "Bader_charge_e": [3.02, 2.93], "change_of_Löwdin_charge_e": -0.14, "back_bonds_an_atom": {"before": 5.0, "kept": 3.0, "broken": 2.0, "new": {"O": 1.0}}, "kept_back_bonds": {"to": "O", "length_Å": [1.972, 1.918], "ICOHP_eV": [-6.54, -6.91], "ICOBI": [0.834, 0.906]}}], "broken_back_bonds_in_the_cell": 4, "held_by_hydrogen_bonds_alone": {"H₂O": 2}}, "levels_eV": {"about": "The edges are the highest filled and lowest empty levels on the mesh, from the vacuum over the top face. The whole slab's are often states of its untreated back, so the upper half's take only levels with a third or more of their weight above about the starting slab's middle, and can jump by 1 eV or more as a level crosses that share. They are a thin slab's, which may be surface states, and aren't the bulk's ionisation energy or electron affinity.", "edges": {"r²SCAN+rVV10": {"before": {"whole_slab": [-7.5, -3.76], "upper_half": [-7.5, -3.62]}, "after": {"whole_slab": [-7.77, -4.24], "upper_half": [-7.77, -4.24]}}, "HSE06": {"before": {"whole_slab": [-8.31, -3.5], "upper_half": [-8.31, -3.35]}, "after": {"whole_slab": [-8.39, -3.9], "upper_half": [-8.39, -3.9]}}}, "rise_of_the_vacuum_level_over_the_held_atoms'_potential": {"r²SCAN+rVV10": 0.29, "RPBE": 0.35, "rev-vdW-DF2": 0.28, "HSE06": 0.21}}, "other_structures": {"others_that_r²SCAN+rVV10_relaxed_to_within_0.01_to_0.2_eV_a_cell": 9, "some_with_other_sites_or_bonds (which needn't be the next lowest)": [{"r²SCAN+rVV10_energy_above_this_one_eV_a_cell": 0.89, "added_atoms": "5 H bonded to 1 O; 3 Cl bonded to 1 Ta; 2 Cl held by hydrogen bonds alone; 1 Cl bonded to 1 H; 1 H bonded to 1 Cl. Broken bonds of the surface's own: 0."}]}, "structure": {"about": "Relaxed in r²SCAN+rVV10, in Cartesian Å, and without its 47 deepest atoms.", "cell": [[11.128, 0.0, 0.0], [-0.443, 11.412, 0.0], [0.0, 0.0, 32.0]], "added": ["Cl 6.06 0.03 14.41", "Cl 6.63 4.72 13.78", "H 6.72 7.05 13.65", "Cl 9.75 4.09 13.57", "Cl 3.44 7.71 13.27", "H 9.90 6.42 13.10", "H 8.84 7.56 12.99", "H 6.15 9.03 12.72", "Cl 8.48 10.80 12.60", "Cl 1.99 0.28 12.46", "H 3.02 5.58 12.35", "H 4.19 2.81 10.25"], "others": ["H 7.14 8.20 14.58", "O 7.13 7.93 13.66", "H 0.64 3.33 13.28", "O 1.60 3.23 13.24", "H 1.76 2.29 13.00", "O 9.73 7.28 12.69", "H 2.18 4.19 12.35", "O 7.31 1.96 12.33", "Ta 6.52 0.24 12.14", "O 5.63 9.57 12.07", "Ta 7.94 3.72 12.00", "H 0.23 8.88 11.99", "O 2.63 4.92 11.75", "O 4.87 0.65 11.43", "O 5.71 6.99 11.32", "O 8.35 5.63 11.18", "O -0.22 8.95 11.13", "Ta 4.25 8.35 11.08", "O 0.34 6.40 11.00", "O 2.97 9.74 10.93", "O 6.42 4.04 10.87", "O 8.34 8.40 10.83", "O 9.27 3.10 10.74", "H 0.41 9.32 10.48", "Ta 3.28 0.14 10.39", "Ta 9.77 7.06 10.38", "O 3.14 7.01 10.35", "O 6.77 11.26 10.35", "Ta 6.61 5.85 10.23", "Ta 8.22 10.11 10.13", "Ta 1.78 5.76 9.95", "O 3.50 2.21 9.94", "O 0.83 3.87 9.85", "O 9.73 11.11 9.66", "O 1.64 0.89 9.62", "O 4.94 8.88 9.35", "O 9.98 5.44 9.20", "Ta 9.98 3.61 9.06", "O 3.00 4.46 8.98", "O 7.74 6.80 8.95", "O 10.30 7.99 8.84", "O 5.37 5.57 8.82", "O 0.96 9.96 8.77", "O 3.67 11.05 8.72", "Ta 1.92 2.70 8.67", "O 7.98 3.55 8.58", "O -0.06 2.07 8.54", "O 1.31 6.71 8.40", "O 7.77 9.46 8.40", "Ta 0.21 0.03 8.20", "Ta 4.35 9.56 7.65", "Ta 0.79 8.42 7.57", "Ta 4.36 4.63 7.53", "O 2.81 8.55 7.39", "Ta 7.49 7.90 7.37"]}, "run_times": ["r²SCAN+rVV10 relaxation of the starting surface in our DFT code, with other functionals' single points, 2 runs (102 atoms): 768 to 1,795 s each on 16 vCPUs (AMD EPYC, AMD EPYC 9755).", "r²SCAN+rVV10 relaxations of a gas in our DFT code, with other functionals' single points, 3 runs (2 to 6 atoms): 218 to 800 s each on 8 vCPUs (AMD EPYC).", "relaxations with the treatment undone, on the learned potential PET-MAD-S (1.6): 40 s on 16 vCPUs (AMD EPYC 9755).", "HSE06 single points in our DFT code, from r²SCAN+rVV10's states, 2 runs (102 to 114 atoms): 68 to 139 s each on one H100.", "basin hopping on the learned potentials PET-MAD-XS and PET-MAD-S (1.6), 4 runs (114 atoms): 2,317 to 3,386 s each on 16 vCPUs (AMD EPYC, Intel Xeon).", "random changes to structures, with no calculation: 7 s on 4 vCPUs (Intel Xeon).", "relaxations with a learned potential, and not DFT, 3 runs (114 atoms): 2 to 37 s each on one shared H100.", "r²SCAN+rVV10 relaxations of a coverage's candidates in our DFT code, with other functionals' single points, 2 runs (114 atoms): 2,312 to 7,581 s each on 16 vCPUs (AMD EPYC 9755, Intel Xeon 6975P-C).", "r²SCAN+rVV10 relaxations of the surfaces that products leave behind, in our DFT code, with other functionals' single points (111 atoms): 5,496 s on 16 vCPUs (Intel Xeon 6975P-C)."]}